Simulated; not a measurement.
{"formula": "Sr2SnSb4", "space_group": "P-4m2", "property": "Mössbauer parameters", "of": {"nucleus": "121Sb"}, "method": {"name": "r²SCAN+rVV10", "program": "dft", "known_error": "In our tests its isomer shifts missed 16 measured ones by 0.5 mm/s on average, and its quadrupole couplings missed 83 measured ones of various elements, three of them Sb's, by 10% in the median."}, "notes": ["The parameters are for atoms at rest. Velocities are for the γ ray of 37.13 keV. The coupling is eQVzz, for the ground level's tabulated quadrupole moment Q of −543 mb (Stone, IAEA, INDC(NDS)-0833, 2021). A site's number counts its element's sites in the structure's order.", "The isomer shift is against InSb, from the density at the nucleus by a straight line that is fitted to the measured shifts of 16 sites. In our tests that line put InSb itself at +0.47 mm/s, and not at zero. How well it ranks similar crystals hasn't been tested.", "Spin–orbit coupling is left out, which can move the gradients at and beside Sn and Sb. In our tests it moved some heavy elements' by next to nothing, and Bi's in Bi₂Se₃ by over half."], "caution": "Some of these results are doubtful; see the notes after them.", "values": {"sites": {"Sb1": {"isomer_shift_mm_per_s": -1.3, "quadrupole_coupling_mm_per_s": 22.18, "Vzz_1e21_V_per_m2": -50.6, "asymmetry": 0, "Vzz_axis": "along c"}, "Sb2": {"isomer_shift_mm_per_s": -1.3, "quadrupole_coupling_mm_per_s": 18.55, "Vzz_1e21_V_per_m2": -42.3, "asymmetry": 0, "Vzz_axis": "along c"}, "Sb3": {"isomer_shift_mm_per_s": -0.08, "quadrupole_coupling_mm_per_s": 18.73, "Vzz_1e21_V_per_m2": -42.7, "asymmetry": 0.18, "Vzz_axis": "at right angles to c"}}, "mean_isomer_shift_mm_per_s": -0.69}, "structure": {"cell": {"a": 4.417, "c": 11.617}, "sites": [["Sr", "2g", 0, 0.5, 0.2744], ["Sn", "1a", 0, 0, 0], ["Sb", "1c", 0.5, 0.5, 0.5], ["Sb", "1d", 0, 0, 0.5], ["Sb", "2g", 0, 0.5, 0.8443]], "relaxed_in": "r²SCAN+rVV10", "starting_structure": "a calculated one from the Alexandria database"}, "ground_state": {"method": "r²SCAN+rVV10", "program": "dft", "energy_above_hull_meV_per_atom": 63, "magnetic_order": "none"}, "notes_on_the_results": {"notes": ["At Sb1, a coarser mesh of k-points changes the quadrupole coupling by 1.17 mm/s.", "At Sb2, a coarser mesh of k-points changes the quadrupole coupling by 1.07 mm/s.", "By Löwdin's projections, Sb1's valence shell holds 1.64 s and 3.43 p electrons, of which the p orbital along the axis of Vzz holds 1.51 electrons, and the two across it 0.96 each on average; Sb2's valence shell holds 1.63 s and 3.40 p electrons, of which the p orbital along the axis of Vzz holds 1.45 electrons, and the two across it 0.98 each on average; Sb3's valence shell holds 1.55 s and 3.63 p electrons, of which the p orbital along the axis of Vzz holds 1.52 electrons, and the two across it 1.06 each on average. These counts move charge from anions to cations, so they compare only between sites with like neighbours, and to about 0.03 electron. In our tests such counts followed large changes of a gradient, but not always those of about 10%. In a few test crystals an s electron was worth about −19 mm/s of shift, and a p electron +1."]}, "run_times": {"this_property": ["r²SCAN+rVV10 single point with electric field gradients, 2 runs (7 atoms): 18 s (800 k-points) and 22 s (1,690 k-points) on 16 vCPUs (Intel Xeon).", "r²SCAN+rVV10 single point (7 atoms, 384 k-points): 42 s on 4 vCPUs (Intel Xeon).", "Together these used 13 vCPU-minutes."]}}